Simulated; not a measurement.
{"material": "Co in Ag at 550 K", "family": "solutes at the grain boundaries of a chip's metals", "design": {"metal": "Ag", "solute": "Co", "kelvin": 550}, "method": "The DFT code. r²SCAN with PAW at 420 eV and Gaussian smearing of 0.2 eV, extrapolated to none, with spin where the host is Ni, and a starting spin on solutes that may keep one. One solute lies in a cube of 108 atoms, or at one of three high-angle boundaries in a periodic bicrystal of 88 to 100. The learned potential PET-OMat (or PET-MAD, for O and F in Ni) picks up to four sites at each, and DFT relaxes them. The boundaries' widths, the harmonic vibrations and the thermal expansion come from such a potential. White and Coghlan's isotherm combines the sites. Each energy is corrected, from DFT's stress, for the strain that the cell would release if the grain could swell or the boundary widen. The boundary's stiffness is the potential's.", "check_against_measurements": {"summary": "Fourteen pairs, eleven in Cu or Ni and one each in Al, Pt and Nb, were compared with tracer diffusion, Auger spectra, microanalysis and boundary energies (among them Divinski and co-workers' on Ag, Bi, Ge and Ni in Cu), whose methods can differ by 0.3 eV, and by 0.9 for Fe in Cu. The change between two solutes, which was tested only in Cu and Ni, was 0.28 eV off, against 0.46 for predicting no change (in Cu alone, 0.27 against 0.34), with 17 of 18 large changes in the right direction, and our values were on average 0.2 eV too strong, and up to 0.5, or 0.7 for Co in Nb, a metal that isn't offered because one of our boundaries in it is unsound. The measured values were about 0.6 of ours, so the error grows with the strength, and none stronger than −1.1 eV was checked outside Fe. In Fe, which isn't offered, ten pairs did worse than predicting no change (0.55 against 0.35). Six more pairs, whose measurements are probably only bounds, came out 0.2 to 0.7 eV stronger than those, and nothing checks a solute in Ag, the deepest site or the added volume. The clean boundaries' energies, which the reports print, failed a check against hot metals (0.92 J/m² in Cu, against 0.63).", "properties": {"free energy of segregation to the boundaries": {"bar": "missed, with an error in a change of 0.28 eV on the fourteen pairs that we picked after seeing the measurements and before calculating, which is just at the bar and beats the 0.46 of predicting no change, and of 0.47 eV, with 12 of 18 large changes in the right direction, under the rules as first written, where predicting no change gives 0.39", "least_change_taken_as_resolved": "0.55 eV"}}, "failed": {"a clean boundary's energy": "an error in a change of 0.60 in the logarithm, against a bar of 0.30 and 0.50 for predicting no change"}}, "no_result": "By r²SCAN, Co keeps a moment of 2.0 µB in Ag. Such a solute can settle in different states of nearly the same moment, two of which lay 0.7 eV apart by that method in an unrelaxed cell of Au₂₃Co. This exercise doesn't search them, so it gives no value.", "run_times": ["r²SCAN equation of state in the DFT code (1 atoms): 14 s on 16 vCPUs (Intel Xeon).", "vibrations with the learned potential PET-OMat (108 atoms): 63 s on 16 vCPUs (Intel Xeon).", "search for sites, and vibrations, with the learned potential PET-OMat (108 atoms): 80 s on 16 vCPUs (AMD EPYC).", "r²SCAN relaxation (108 atoms): 119 s on 16 vCPUs (AMD EPYC).", "r²SCAN relaxation (108 atoms): 546 s on 60 vCPUs (AMD EPYC)."]}